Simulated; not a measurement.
{"formula": "La2CoMnO6", "space_group": "C2/m", "property": "relaxed structure and formation energy", "method": {"name": "r²SCAN+U (U = 2.3 eV on Co and 1.7 eV on Mn)", "program": "dft", "known_error": "On oxides and halides with a U in our tests, it missed measured formation enthalpies by 0.03 eV per atom and volumes by 1% on average. Its competing phases and elements may have used any of our builds. Put on one zero, their energies agreed within 0.13 meV per atom in nine of ten, but about one magnetic run in fifty ended in another state."}, "notes": ["A learned potential took the relaxation's first steps, and DFT finished it. No distortion of lower symmetry was looked for, except any that an order of spins or orbitals brings, so the crystal may be unstable against one.", "The hull is built from a list of measured and predicted phases of these elements, in the same method. Most of those were relaxed by a learned potential and then loosely by DFT, which in a few left the potential's cell as it was.", "The energies of the metals with a U, and of O₂, F₂ and Cl₂, each have a shift that is fitted to measured formation enthalpies.", "A label such as O1 counts that element's sites, in the structure's order.", "The formation energy is relative to double hcp La, Co's fitted energy, Mn's fitted energy and O₂'s fitted energy.", "In our tests on oxides, the gap in r²SCAN with a U missed measured ones by 0.5 eV on average, and was about as often too wide as too narrow.", "r²SCAN+U can choose the wrong magnetic order, or give one to a crystal that really has none."], "caution": "Some of these results are doubtful; see the notes after them.", "structure": {"cell": {"a": 9.514, "b": 5.459, "c": 5.568, "beta": 125.38}, "sites": [["La", "4i", 0.2503, 0, 0.7454], ["Co", "2a", 0, 0, 0], ["Mn", "2d", 0, 0.5, 0.5], ["O", "4i", 0.2601, 0, 0.1859], ["O", "8j", 0.0406, 0.2567, 0.3008]], "relaxed_in": "r²SCAN+U (U = 2.3 eV on Co and 1.7 eV on Mn)", "before_relaxation": {"source": "a calculated one from the Alexandria database", "space_group": "C2/m", "cell": {"a": 9.686, "b": 5.477, "c": 5.561, "beta": 124.86}, "sites": [["La", "4i", 0.2503, 0, 0.7422], ["Co", "2a", 0, 0, 0], ["Mn", "2d", 0, 0.5, 0.5], ["O", "4i", 0.2616, 0, 0.1808], ["O", "8j", 0.0454, 0.2539, 0.301]]}}, "values": {"formation_energy_eV_per_atom": -2.843, "energy_above_hull_meV_per_atom": 0, "band_gap_eV": 1.44, "gap_is_direct": false, "least_direct_gap_eV": 2.08, "density_g_per_cm3": 6.87, "volume_Å3_per_atom": 11.79, "magnetic_order": "ferromagnetic", "kind_of_order_is_decided_in_this_method": true, "net_moment_μB_per_formula_unit": 6.0, "dimensions_of_bonding": 3, "is_polar": false, "nearest_neighbours_Å": {"Mn–O": 1.91, "Co–O": 2.04, "La–O": 2.4}, "neighbours": {"La": "11 O at 2.40 to 3.01 Å [1 more O at 3.17 Å]", "Co": "6 O (4 at 2.04 and 2 at 2.06 Å) [CoO₆ octahedron, angles 87 to 93°]", "Mn": "6 O at 1.91 Å [MnO₆ octahedron]", "O1": "1 Mn at 1.91 Å, 1 Co at 2.06 Å (Mn–O–Co 156°) and 3 La (1 at 2.40 and 2 at 2.77 Å)", "O2": "1 Mn at 1.91 Å, 1 Co at 2.04 Å (Mn–O–Co 162°) and 4 La (2 at 2.52 to 2.53 and 2 at 2.98 to 3.01 Å)"}, "shortest_distances_of_other_pairs_Å": {"La–Co": 3.35, "La–Mn": 3.35, "La–La": 3.86, "Co–Mn": 3.88}, "lowest_mixture_of_other_formulas": [{"formula": "La4Co3MnO12", "space_group": "P-1", "share_of_atoms": 0.5, "formation_energy_eV_per_atom": -2.692, "structure_is_by_analogy": true}, {"formula": "La4CoMn3O12", "space_group": "P-1", "share_of_atoms": 0.5, "formation_energy_eV_per_atom": -2.928, "structure_is_by_analogy": true}], "energy_above_that_mixture_meV_per_atom": -33}, "measured": ["Measured on La2MnCoO6 (P21/c): saturation moment per atom 0.568 μB (powder, 5 K, vibrating-sample magnetometry at 5 T)."], "notes_on_the_results": {"notes": ["Through its 11 O, La shares faces with 4 La, 3 Co and 3 Mn, edges with 2 La, 1 Co and 1 Mn, and corners with 10 La. Through its 6 O, Co shares faces with 6 La, edges with 2 La, and corners with 6 Mn. Through its 6 O, Mn shares faces with 6 La, edges with 2 La, and corners with 6 Co.", "Another structure of this formula, one from the Materials Project in space group P2_1/c, lies 2 meV per atom below the crystal, which counts as a tie, and has nearly the same volume.", "Occupations of the d shells' natural orbitals, out of 1 for each spin, with U = 2.3 eV on Co and 1.7 eV on Mn: Co, majority 1.00 × 2, 0.99, 0.97, 0.96 and minority 0.98 × 2, 0.14, 0.13, 0.06; Mn, majority 0.99 × 3, 0.53 × 2 and minority 0.29 × 2, 0.13, 0.12 × 2.", "The electrons with a U may settle in several states, and this is the lowest that a search found in this cell.", "The band gap is indirect, from the zone-boundary point k = (1, 0, −0.5) to the zone-boundary point k = (1, 0, 0). Both edges of the gap belong to the majority spin. The least direct gap within one spin lies at the zone-boundary point k = (1, 0, −0.5). Here k is in the reciprocal axes of the conventional cell."]}, "run_times": {"relaxation_and_ground_state": ["The learned potential PET-OMat, first guess at the structure, which DFT may not use (10 atoms): 10 s on 4 vCPUs (AMD EPYC).", "r²SCAN+U single point, 16 runs: from 7 s (10 atoms, 72 k-points, light settings) to 25 s (20 atoms, 48 k-points, spin-polarised, light settings) on 4 vCPUs (AMD EPYC), summing to 3.9 min.", "r²SCAN+U single point, 8 runs (spin-polarised): from 9 s (20 atoms, 54 k-points, light settings) to 23 s (40 atoms, 18 k-points) on 16 vCPUs (AMD EPYC), summing to 2.2 min.", "r²SCAN+U search for the lowest filling of the orbitals, 2 runs (10 atoms, 3×3×3 k-mesh, spin-polarised, light settings): 11 to 46 s each on 4 vCPUs (AMD EPYC).", "r²SCAN+U search for the lowest filling of the orbitals (40 atoms, 9 k-points, spin-polarised, light settings): 3.0 min on 16 vCPUs (AMD EPYC).", "r²SCAN+U relaxation, 9 runs (spin-polarised): from 12 s (10 atoms, 72 k-points, 6 steps) to 2.4 min (40 atoms, 96 k-points, 2 steps) on 16 vCPUs (AMD EPYC), summing to 9.5 min.", "r²SCAN+U single point with band energies, 2 runs (10 atoms, 384 k-points, spin-polarised): 17 s (bands at 142 k-points) and 18 s (bands at 90 k-points) on 16 vCPUs (AMD EPYC).", "Together these used 4.4 vCPU-hours."]}}